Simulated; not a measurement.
{"formula": "SnGeO4", "space_group": "I4_1md", "property": "Raman spectrum", "method": {"name": "harmonic modes at Γ, from force constants, Born charges and Raman tensors by perturbation theory in r²SCAN, with Placzek's formula for a powder's areas at 532 nm and 300 K, off resonance", "program": "The DFT code, with our own scripts for the modes, their symmetries and their areas", "known_error": "In our tests on 40 insulators, half of 110 measured Raman lines were met within 1.4%, and nine in ten within 7%; the line of largest area was the one that is measured strongest in 8 of 10 crystals (whose spectra we took from memory), and no efficiency was set against a measured one."}, "notes": ["Strongest means of largest area. Widths aren't calculated, and a narrow line may stand taller.", "Only a few kinds of bond are examined in naming a mode's motion, so it may also stretch others.", "Polar modes are given at their transverse frequencies, with only the Raman area that is scattered within about 15 cm⁻¹ of those. Their longitudinal and oblique waves scatter at other frequencies, and are left out of the lines, the total and the shares.", "The values leave out spin–orbit coupling.", "The remaining notes are on the crystal's structure and ground state.", "The gap of an oxide of Zn, Cd, In or tetravalent Sn in r²SCAN is often half the real one."], "caution": "Some of these results are doubtful; see the notes after them.", "structure": {"cell": {"a": 6.506, "c": 6.074}, "sites": [["Sn", "4a", 0, 0, 0], ["Ge", "4a", 0, 0, 0.497], ["O", "8b", 0, 0.1902, 0.2671], ["O", "8b", 0, 0.1944, 0.7327]], "relaxed_in": "r²SCAN", "starting_structure": "a calculated one from the Alexandria database"}, "values": {"lines_allowed_by_symmetry": 22, "strongest_line_cm-1": 658, "strongest_line_percent_of_area": 69, "strongest_line_efficiency_1e-9_per_cm_per_sr": 69, "total_efficiency_1e-9_per_cm_per_sr": 100, "lines": [{"frequency_cm-1": 131, "symmetry": "E", "area_percent_of_strongest": "<1", "kinetic_energy_and_motion": "Sn 52%, Ge 27%, O 21%"}, {"frequency_cm-1": 135, "symmetry": "B2", "area_percent_of_strongest": "<1", "kinetic_energy_and_motion": "O 100%"}, {"frequency_cm-1": 173, "symmetry": "B1", "area_percent_of_strongest": "<1", "kinetic_energy_and_motion": "Sn 65%, Ge 27%"}, {"frequency_cm-1": 193, "symmetry": "E", "area_percent_of_strongest": "<1", "kinetic_energy_and_motion": "Ge 77%, Sn 18%"}, {"frequency_cm-1": 256, "symmetry": "E", "area_percent_of_strongest": "<1", "kinetic_energy_and_motion": "O 68%, Sn 30%"}, {"frequency_cm-1": 286, "symmetry": "B2", "area_percent_of_strongest": 2, "kinetic_energy_and_motion": "O 100%"}, {"frequency_cm-1": 286, "symmetry": "E", "area_percent_of_strongest": 1, "kinetic_energy_and_motion": "O 76%, Sn 23%"}, {"frequency_cm-1": 313, "symmetry": "E", "area_percent_of_strongest": "<1", "kinetic_energy_and_motion": "Ge 54%, O 26%, Sn 20%"}, {"frequency_cm-1": 366, "symmetry": "A1", "area_percent_of_strongest": 4, "kinetic_energy_and_motion": "Ge 47%, Sn 47%"}, {"frequency_cm-1": 371, "symmetry": "B1", "area_percent_of_strongest": "<1", "kinetic_energy_and_motion": "Ge 68%, Sn 30%"}, {"frequency_cm-1": 466, "symmetry": "A1", "area_percent_of_strongest": 2, "kinetic_energy_and_motion": "O 76%, Ge 21%; stretches Ge–O"}, {"frequency_cm-1": 467, "symmetry": "E", "area_percent_of_strongest": 3, "kinetic_energy_and_motion": "O 96%; stretches Ge–O"}, {"frequency_cm-1": 532, "symmetry": "E", "area_percent_of_strongest": 6, "kinetic_energy_and_motion": "O 94%; stretches Ge–O"}, {"frequency_cm-1": 539, "symmetry": "A1", "area_percent_of_strongest": 8, "kinetic_energy_and_motion": "O 94%; stretches Ge–O"}, {"frequency_cm-1": 566, "symmetry": "B1", "area_percent_of_strongest": "<1", "kinetic_energy_and_motion": "O 97%; stretches Ge–O"}, {"frequency_cm-1": 594, "symmetry": "B1", "area_percent_of_strongest": "<1", "kinetic_energy_and_motion": "O 94%; stretches Ge–O"}, {"frequency_cm-1": 619, "symmetry": "E", "area_percent_of_strongest": 2, "kinetic_energy_and_motion": "O 97%; stretches Ge–O"}, {"frequency_cm-1": 658, "symmetry": "A1", "area_percent_of_strongest": 100, "kinetic_energy_and_motion": "O 100%"}, {"frequency_cm-1": 661, "symmetry": "E", "area_percent_of_strongest": 2, "kinetic_energy_and_motion": "O 93%"}, {"frequency_cm-1": 717, "symmetry": "B1", "area_percent_of_strongest": 2, "kinetic_energy_and_motion": "O 99%; stretches Ge–O"}, {"frequency_cm-1": 783, "symmetry": "A1", "area_percent_of_strongest": 2, "kinetic_energy_and_motion": "O 99%; stretches Ge–O"}, {"frequency_cm-1": 831, "symmetry": "B1", "area_percent_of_strongest": 9, "kinetic_energy_and_motion": "O 100%"}], "optical_modes_by_where_symmetry_allows_them": {"Raman": "6B1 + 2B2", "Raman and infrared": "5A1 + 9E", "neither Raman nor infrared": "2A2"}, "mean_electronic_permittivity": 4.13}, "ground_state": {"method": "r²SCAN", "program": "dft", "energy_above_hull_meV_per_atom": 50, "magnetic_order": "none"}, "notes_on_the_results": {"notes": ["In the vibration at 658 cm⁻¹, with the largest move of an atom taken as 0.1 Å, the first-order changes of length include −0.02 to +0.09 Å for Ge–O (1.87 to 1.99 Å long, and changing most at 1.99) and −0.09 to +0.07 Å for Sn–O (2.02 to 2.06 Å long, and changing most at 2.06).", "For the three strongest lines, the sites with at least 15% of the kinetic energy are: O2 (62%) and O1 (38%) in the A1 line at 658 cm⁻¹; O1 (92%) in the B1 line at 831 cm⁻¹; O1 (63%) and O2 (30%) in the A1 line at 539 cm⁻¹. An element's sites are numbered in the structure's order.", "With a least direct gap of only 1.92 eV in r²SCAN, the Raman strengths are rough, and in our test a gap of 1.2 eV gave ZnO the wrong strongest line. They grow fast as a gap narrows, so any error in the gap shows in them, and a laser of 2.33 eV that is near the real gap, or above it, gives other strengths, by resonance.", "A separate calculation of its harmonic spectrum, by frozen waves, found no imaginary mode at its own wavevectors."]}, "run_times": {"this_property": ["r²SCAN DFPT Γ-point phonons, permittivity and Born charges with their ground state (12 atoms, 5×5×5 k-mesh, further k-points of its own for the field's response): 35 s on 16 vCPUs (AMD EPYC).", "r²SCAN DFPT Raman tensors and χ⁽²⁾ with their ground state (12 atoms, 4×4×4 k-mesh, 7×7×7 k-mesh for the density and further k-points of its own for the field's response): 2.1 min on 16 vCPUs (AMD EPYC).", "Together these used 44 vCPU-minutes."]}}